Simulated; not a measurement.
{"formula": "RhSb3", "space_group": "Im-3", "property": "relaxed structure and ground state", "method": {"name": "r²SCAN+D3", "program": "dft", "in_general": "The crystal is relaxed with density functional theory in a plane-wave PAW code, using r²SCAN+D3, with spin. That is r²SCAN, a meta-GGA functional, with the D3(BJ) correction for dispersion forces. DFT starts from a learned potential's guess (PET-MAD or PET-OMat) where that lies near the starting structure, and from the starting structure too where the guess goes far. A few collinear magnetic orders are tried wherever a moment survives, and the relaxation keeps the starting symmetry unless such an order lowers it. All this is at 0 K, for perfectly ordered crystals, without zero-point energy, spin–orbit coupling or a Hubbard U. D3 adds an attraction between pairs of atoms, whose strength goes by their elements and their numbers of neighbours. It is used with Becke–Johnson damping and without its three-body term. D4 has one, but its pair terms differ too, since they depend on charges and have other fitted numbers. In the binding between layers, chains or molecules, that difference outweighed the triples in about half of 38 crystals that we compared. For some elements the pairs' strength can change abruptly with the number of neighbours, which put steps of up to 75 meV per atom in the energies of their measured crystals as we scaled the cells. Such steps turned up with Cr, Mn, Fe, Co, Ni, Ge, Mo, Tc, Ru, Pd, In, Sn, W, Re, Tl and Pb, though seldom with some of them."}, "values": {"volume_Å3_per_atom": 24.83, "density_g_per_cm3": 7.83, "formation_energy_eV_per_atom": -0.443, "band_gap_eV": 0.0, "magnetic_order": "none"}, "structure": {"cell": {"a": 9.262}, "sites": [["Rh", "8c", 0.25, 0.25, 0.25], ["Sb", "24g", 0, 0.1542, 0.3397]], "relaxed_in": "r²SCAN+D3", "starting_structure": "a measured one from the Crystallography Open Database", "before_relaxation": {"space_group": "Im-3", "cell": {"a": 9.232}, "sites": [["Rh", "8c", 0.25, 0.25, 0.25], ["Sb", "24g", 0, 0.1517, 0.342]]}}, "measured": ["Measured at an unlisted temperature: a = 9.232 Å (Acta Chemica Scandinavica A 28, 99, 1974; COD 9015265). The relaxed volume is 1.0% larger. In the measured cell, the relaxed fractional coordinates put every atom within 0.04 Å of its measured place."], "notes_on_the_results": {"notes": ["Relaxed RhSb₃: space group Im-3, 16 atoms in the primitive cell, 24.83 Å³ per atom, 7.83 g/cm³", "Neighbours: Rh has 6 Sb at 2.62 Å [octahedron, angles 85 to 95°]. Sb has 2 Rh at 2.62 Å and 2 Sb at 2.86 and 2.97 Å.", "Formation energy: −0.443 eV per atom, from fcc Rh (space group Fm-3m) and rhombohedral Sb (space group R-3m).", "Magnetism: no moments survive from a start with parallel spins.", "Band gap (r²SCAN+D3): none, or under 0.05 eV, as the valence and conduction bands touch or nearly do. The density of states at the Fermi level, averaged over about 0.1 eV, is under 0.02 per eV per atom."]}, "run_times": {"this_calculation": ["r²SCAN+D3 single point, 4 runs (16 atoms): from 8 s (5×5×5 k-mesh, light settings) to 41 s (3×3×3 k-mesh, spin-polarised) on 4 vCPUs, summing to 86 s.", "r²SCAN+D3 relaxation (16 atoms, 5×5×5 k-mesh, 5 steps): 17 s on 16 vCPUs (AMD EPYC).", "r²SCAN+D3 single point with band energies, 2 runs (16 atoms, 5×5×5 k-mesh): 11 s (bands at 35 k-points) and 18 s (bands at 133 k-points) on 16 vCPUs (AMD EPYC).", "r²SCAN+D3 single point with band energies (16 atoms, 5×5×5 k-mesh, bands at 2 k-points): 28 s on 4 vCPUs (Intel Xeon).", "s-dftd3, D3 dispersion energies at several volumes (16 atoms): 1 s on 4 vCPUs (AMD EPYC).", "Together these used 20 vCPU-minutes."]}}